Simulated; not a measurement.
{"step": "cyclo[CCCH2CH2CHCHCH2CH]* + O* → cyclo[CCCH2CH2CCHCH2CH]* + OH*", "face": "Ru(0001)", "about": "Part of a network of reactions for the thermal atomic layer deposition of Ru on itself. The slab was cut from the crystal at rev-vdW-DF2's lattice (a = 2.711, c = 4.276 Å), and is 6.4 Å thick, with its lowest 50% of atoms held. In rev-vdW-DF2's tests of this slab with Cl, CO and an adatom, a finer k-mesh than the energies' moved an energy of adsorption by up to 0.01 eV (0.5%), a wider cell (where the site was the same) by 0.01 eV (0.6%), and more held layers by 0.07 eV (3.3%), where the percentages are of those energies' mean size.", "method": "Plane-wave PAW DFT in our DFT code. rev-vdW-DF2 made the structures and vibrations, from starts that learned potentials proposed, and r²SCAN+rVV10, optB88-vdW and RPBE are single points on those structures. optB88-vdW is close kin to rev-vdW-DF2, so their agreement shows little, and RPBE has no dispersion, so it binds large fragments too weakly. A star marks what is adsorbed. Each fragment is alone in its cell on a clean face, where a film that grows is crowded and rough. Energies are electronic, with no zero-point energy unless they say so. The slab is Ru64, with its lowest 32 atoms held, in a cell of 1.02 nm² by 25 Å, with a dipole correction. Its k-mesh is 2×2 shifted for structures and 3×3 shifted for energies, which are extrapolated from a Gaussian smearing of 0.2 eV. Each energy had a search for lower electronic states. rev-vdW-DF2's also tested for a magnet, and the other methods have spin only where it found one. Wavenumbers are with the slab held still, so by the reduced mass the stretch of a bond to one of its atoms is too low, by up to about half where that atom is much the lighter. Reactants and products are each at their lowest found, and apart, from runs that aren't among those timed here. Atoms count as bonded within 1.22 times the sum of their covalent radii plus 0.1 Å, and hollows of different stacking aren't told apart.", "search": "The learned potential PET-MAD began 18 scans and 40 guesses with the bonds half made, and refined the lowest, which it also tried at 24 other places. Another learned potential climbed from 32 copies of the lowest tops. DFT tried 2 of the lowest paths, and a lower one may exist. Moves between sites and conformers are taken to be faster than the step. One calculator jumped between all these structures, which is the likely cause of any warning on its trajectory's energy.", "known_errors": ["Against 15 barriers of small molecules on Ru, Rh, Ir and NiAl, derived from measurements (three are those of functionals that match molecular beams, one of them RPBE), the mean absolute error was 0.41 eV (46% of the mean size) in rev-vdW-DF2, 0.50 (55%) in r²SCAN+rVV10, 0.35 (39%) in optB88-vdW and 0.16 (18%) in RPBE. On average rev-vdW-DF2 put the 7 from the gas 0.56 eV (77%) too low, the 5 splittings on the surface 0.29 eV (31%) too low and the 3 recombinations 0.28 eV (22%) too high. In rev-vdW-DF2, 29 differences between them of over 0.2 eV (0.87 on average) were 58% off, and 86% had the right sign. So rev-vdW-DF2 missed our pass mark (0.2 eV and 25%, with differences under 50% off and 85% right in sign). RPBE met it. Trends between faces are barely tested. No measured case had a halogen, a precursor or a large ligand, or was on Mo or a silicide.", "A random 162 steps were searched again on PET-MAD alone, about three times as hard and from another seed. In rev-vdW-DF2 its top was over 0.1 eV lower (about 14% of a typical barrier) in 24, and that much higher in 11. Only 10 of the lower ones were converged saddles that lead to the products, and those were at most 0.5 eV lower.", "As a test of the program alone, VASP made r²SCAN+rVV10 single points on the same structures for 1099 steps of smaller fragments without spin. Its barriers differed from our DFT code's by a mean 0.004 eV (0.6% of their mean size), and by at most 0.03."], "outcome": "The top is a saddle that was converged on DFT's forces, with a negative curvature along its mode. DFT relaxations from its two sides gave the structures before and after it. Those could stop at 0.05 eV/Å, so either may be a shelf and no true minimum.", "top_above_the_reactants_eV": {"rev-vdW-DF2": 1.42, "r²SCAN+rVV10": 1.54, "optB88-vdW": 1.46, "RPBE": 1.47, "range": "0.12 eV, 8% of their mean size (0.12 eV without RPBE)"}, "reaction_energy_eV": {"rev-vdW-DF2": 0.58, "r²SCAN+rVV10": 0.66, "optB88-vdW": 0.59, "RPBE": 0.59, "range": "0.08 eV, 13% of their mean size (0.08 eV without RPBE)", "signs": "agree"}, "rates": {"about": "By transition-state theory, at kT/h over the highest in free energy of the top and the two sides, with no tunnelling, diffusion or count of equivalent paths. Where two fragments meet, a constant is per site, and is to be multiplied by both coverages. The adsorbate's atoms vibrate harmonically on a rigid slab, with imaginary modes and those under 50 cm⁻¹ raised to that, which understates the entropy of what is loosely bound.", "°C": [200, 300, 400], "forward": {"rev-vdW-DF2_zero_point_change_to_the_top_eV": -0.15, "rev-vdW-DF2_prefactor_over_the_top_at_300_°C_per_s": "1.1e+13", "log10_rate_constant_per_s": {"rev-vdW-DF2": [-0.6, 1.9, 3.6], "r²SCAN+rVV10": [-1.8, 0.8, 2.7], "optB88-vdW": [-1.1, 1.5, 3.3], "RPBE": [-1.2, 1.4, 3.2], "range": [1.2, 1.1, 0.9], "range_without_RPBE": [1.2, 1.1, 0.9]}}, "backward": {"rev-vdW-DF2_zero_point_change_to_the_top_eV": -0.1, "rev-vdW-DF2_prefactor_over_the_top_at_300_°C_per_s": "3.1e+12", "log10_rate_constant_per_s": {"rev-vdW-DF2": [4.6, 6.0, 7.0], "r²SCAN+rVV10": [4.2, 5.6, 6.6], "optB88-vdW": [4.2, 5.7, 6.7], "RPBE": [4.1, 5.6, 6.6], "range": [0.5, 0.4, 0.4], "range_without_RPBE": [0.4, 0.4, 0.4]}}}, "in_rev-vdW-DF2": {"apart": {"cyclo[CCCH2CH2CHCHCH2CH]*": "C to 3 Ru (×2); C to 2 Ru; H to 1 Ru; C to 1 Ru (×2)", "O*": "O to 3 Ru", "cyclo[CCCH2CH2CCHCH2CH]*": "C to 3 Ru (×2); C to 2 Ru; C to 1 Ru (×2)", "OH*": "O to 3 Ru"}, "along_the_path": {"before": {"eV_against_the_top_on_the_structures_mesh": -1.1, "parting_C9–H10_Å": 1.14, "forming_H10–O18_Å": 2.26, "bonded": "C to 3 Ru (×2); C to 2 Ru; H to 1 Ru; C to 1 Ru (×2); O to 3 Ru"}, "top": {"eV_against_the_top_on_the_structures_mesh": 0.0, "parting_C9–H10_Å": 1.58, "forming_H10–O18_Å": 1.29, "bonded": "C to 3 Ru (×2); C to 2 Ru; H to 1 Ru; C to 1 Ru (×2); O to 3 Ru"}, "after": {"eV_against_the_top_on_the_structures_mesh": -0.76, "parting_C9–H10_Å": 3.01, "forming_H10–O18_Å": 0.97, "bonded": "C to 3 Ru (×2); C to 2 Ru; C to 1 Ru (×2); O to 3 Ru"}}, "at_the_top": {"bonds_to_the_slab_Å": {"C1–Ru(s)": [2.05, 2.2, 2.23], "C2–Ru(s)": [2.11, 2.17, 2.39], "C9–Ru(s)": [2.16, 2.17], "H10–Ru(s)": [1.83], "C11–Ru(s)": [2.18], "C16–Ru(s)": [2.18], "O18–Ru(s)": [2.08, 2.09, 2.16]}, "own_bonds_Å": {"C1–C2": 1.44, "C2–C3": 1.53, "C3–C6": 1.56, "C6–C9": 1.55, "C9–C11": 1.49, "C11–C13": 1.52, "C1–C16": 1.44, "C13–C16": 1.52}, "bader_charge_e": -1.64, "bader_charges_e": {"C1": -0.39, "C2": -0.31, "C3": 0.06, "C6": 0.04, "C9": -0.35, "C11": -0.14, "C13": 0.06, "C16": -0.1, "O18": -0.93}, "work_function_eV": {"clean": 5.3, "with_it": 4.37}, "d_band_centre_of_the_bonded_atoms_when_clean_eV": -1.46, "largest_move_of_a_slab_atom_Å": 0.16, "wavenumbers_cm-1": "1526i 133 158 190 211 242 256 278 309 328 359 375 417 421 436 479 529 591 644 673 742 755 792 830 859 879 917 943 955 997 1004 1042 1092 1150 1156 1169 1183 1237 1250 1266 1301 1336 1398 1404 1434 1528 2816 2829 2898 2906 2940 2947 2994 3006", "structure_Å": "C1 0.00 0.00 1.45; C2 -0.34 -1.39 1.61; C3 -0.99 -1.76 2.94; H4 -0.54 -1.15 3.75; H5 -0.83 -2.82 3.20; C6 -2.51 -1.48 2.81; H7 -3.00 -2.42 2.48; H8 -2.94 -1.25 3.80; C9 -2.87 -0.38 1.79; H10 -4.45 -0.26 1.81; C11 -2.73 1.08 2.10; H12 -3.64 1.53 2.54; C13 -1.50 1.53 2.86; H14 -1.49 1.06 3.87; H15 -1.57 2.62 3.03; C16 -0.18 1.24 2.16; H17 0.71 1.64 2.67; O18 -5.59 0.20 1.41; Ru(s) -0.13 1.73 0.04; Ru(s) 1.36 -0.68 0.08; Ru(s) -1.59 -0.65 0.08; Ru(s) -0.13 -2.93 0.09; Ru(s) -4.14 -0.67 0.06; Ru(s) -2.81 1.75 0.03; Ru(s) -6.94 -0.65 0.07; Ru(s) -5.56 1.78 0.05"}}, "run_times": ["a search for a fragment's poses with the learned potential PET-MAD (81 atoms): 452 s on 16 vCPUs (AMD EPYC).", "a search for a step's saddles with the learned potential PET-MAD (82 atoms): 1,698 s on 16 vCPUs (Intel Xeon).", "rev-vdW-DF2 search for a saddle and its ends in our DFT code, with the learned potential PET-MAD choosing the steps (82 atoms): 2,540 s on 16 vCPUs (Intel Xeon).", "rev-vdW-DF2 relaxation of a slab in our DFT code (64 atoms): 29 s on 16 vCPUs (AMD EPYC).", "rev-vdW-DF2 single point on a slab in our DFT code, with a search for lower electronic states, 3 runs (64 to 82 atoms): 18 to 1,102 s each on 16 vCPUs (AMD EPYC, Intel Xeon).", "r²SCAN+rVV10 single point on a slab in our DFT code, with a search for lower electronic states, 2 runs (64 to 82 atoms): 115 to 224 s each on 16 vCPUs (AMD EPYC).", "optB88-vdW single point on a slab in our DFT code, with a search for lower electronic states, 2 runs (64 to 82 atoms): 35 to 75 s each on 16 vCPUs (AMD EPYC, Intel Xeon).", "RPBE single point on a slab in our DFT code, with a search for lower electronic states, 2 runs (64 to 82 atoms): 31 to 38 s each on 16 vCPUs (AMD EPYC).", "searches for saddles and their ends with a learned potential, and not DFT (82 atoms): 15 s on one shared H100.", "rev-vdW-DF2 force constants of an adsorbate by finite differences in our DFT code, 3 runs (82 atoms): 500 to 1,370 s each on 16 vCPUs (AMD EPYC, Intel Xeon)."]}